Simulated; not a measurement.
{"formula": "La6NiGa2", "space_group": "P-62m", "property": "relaxed structure and formation energy", "method": {"name": "r²SCAN", "program": "dft", "known_error": "On alloys and other crystals with few anions or none in our tests, it missed measured formation enthalpies by 0.05 eV per atom and volumes by 1.5% on average. Its competing phases and elements may have used any of our builds. Put on one zero, their energies agreed within 0.13 meV per atom in nine of ten, but about one magnetic run in fifty ended in another state."}, "notes": ["A learned potential took the relaxation's first steps, and DFT finished it. No distortion of lower symmetry was looked for, except any that an order of spins or orbitals brings, so the crystal may be unstable against one.", "The hull is built from a list of measured and predicted phases of these elements, in the same method. Most of those were relaxed by a learned potential and then loosely by DFT, which in a few left the potential's cell as it was.", "In our tests the cohesive energies of 22 transition metals missed by 0.4 eV per atom on average, and a compound carries its elements' errors in proportion.", "The states at the Fermi level are averaged over about 0.1 eV.", "A label such as La1 counts that element's sites, in the structure's order.", "The formation energy is relative to double hcp La, ferromagnetic fcc Ni and α-Ga.", "Our list of phases has no other structure of this formula, so none was compared."], "values": {"formation_energy_eV_per_atom": -0.363, "energy_above_hull_meV_per_atom": 42, "cohesive_energy_eV_per_atom": 4.13, "band_gap_eV": 0.0, "states_at_fermi_level_per_eV_per_atom": 0.89, "unenhanced_sommerfeld_coefficient_mJ_per_K2_per_mol_of_atoms": 2.09, "density_g_per_cm3": 6.63, "volume_Å3_per_atom": 28.71, "magnetic_order": "none", "dimensions_of_bonding": 3, "is_polar": false, "nearest_neighbours_Å": {"La–Ni": 2.86, "La–Ga": 3.28}, "neighbours": {"La1": "4 Ga at 3.28 Å, 1 Ni at 3.59 Å and 8 La (2 at 3.61, 4 at 3.70 and 2 at 3.99 Å)", "La2": "2 Ni at 2.86 Å (88° apart), 2 Ga at 3.38 Å and 10 La at 3.56 to 3.99 Å", "Ni": "9 La (6 at 2.86 and 3 at 3.59 Å)", "Ga": "9 La (6 at 3.28 and 3 at 3.38 Å)"}, "shortest_distances_of_other_pairs_Å": {"Ni–Ni": 3.99, "Ga–Ga": 3.99}, "lowest_mixture_of_other_formulas": [{"formula": "La5Ga3", "space_group": "P4/ncc", "share_of_atoms": 0.518, "formation_energy_eV_per_atom": -0.557, "structure_is_from": "the Materials Project"}, {"formula": "La7Ni3", "space_group": "P6_3mc", "share_of_atoms": 0.37, "formation_energy_eV_per_atom": -0.2, "structure_is_from": "the Materials Project"}, {"formula": "La3Ga", "space_group": "P2_1/c", "share_of_atoms": 0.111, "formation_energy_eV_per_atom": -0.38, "structure_is_from": "our own calculations"}], "energy_above_that_mixture_meV_per_atom": 42}, "structure": {"cell": {"a": 8.653, "c": 3.986}, "sites": [["La", "3f", 0.4148, 0, 0], ["La", "3g", 0.7628, 0, 0.5], ["Ni", "1a", 0, 0, 0], ["Ga", "2d", "1/3", "2/3", 0.5]], "relaxed_in": "r²SCAN", "before_relaxation": {"source": "a calculated one from the Alexandria database", "space_group": "P-62m", "cell": {"a": 8.766, "c": 3.884}, "sites": [["La", "3f", 0.4118, 0, 0], ["La", "3g", 0.7581, 0, 0.5], ["Ni", "1a", 0, 0, 0], ["Ga", "2d", "1/3", "2/3", 0.5]]}}, "notes_on_the_results": {"notes": ["The relaxed crystal is itself among the listed phases, one from Alexandria.", "No lower state came from starting with parallel or opposed spins."]}, "run_times": {"relaxation_and_ground_state": ["The learned potential PET-OMat, first guess at the structure, which DFT may not use (9 atoms): 10 s on 4 vCPUs (AMD EPYC).", "r²SCAN single point, 9 runs: from 12 s (9 atoms, 144 k-points, light settings) to 80 s (9 atoms, 144 k-points, spin-polarised, light settings) on 4 vCPUs (AMD EPYC), summing to 5.8 min.", "r²SCAN single point, 3 runs (18 atoms, spin-polarised, light settings): from 34 s (80 k-points) to 1.9 min (72 k-points) on 16 vCPUs (AMD EPYC), summing to 3.4 min.", "r²SCAN relaxation (9 atoms, 250 k-points, 6 steps): 17 s on 16 vCPUs (AMD EPYC).", "r²SCAN single point with band energies (9 atoms, 250 k-points, bands at 108 k-points): 19 s on 16 vCPUs (AMD EPYC).", "Together these used 89 vCPU-minutes."]}}